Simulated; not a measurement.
{"formula": "Nb6VNi", "space_group": "I4/mmm", "property": "magnetic ground state among collinear orders", "method": {"name": "r²SCAN", "program": "dft", "known_error": "On metals of V to Ni other than oxides and halides in our tests, it told rightly whether a magnet has a net moment or is an antiferromagnet in 82 of 96, made strong magnets' net moments 14% too large on average, and gave moments to 13 of 22 that have no magnetic order. Its competing phases and elements may have used any of our builds. Put on one zero, their energies agreed within 0.13 meV per atom in nine of ten, but about one magnetic run in fifty ended in another state."}, "notes": ["The moments are spins alone, and a site's is that within a sphere whose radius is about 0.4 of its atom's shortest bond.", "Plain r²SCAN's moments in the antiferromagnetic metals that we tested were about right where the measured ones are large, but 1 to 2 μB too high where those are about 2 μB or less. Plain r²SCAN also gives moments, small or large, to many metals that have no magnetic order."], "caution": "Some of these results are doubtful; see the notes after them.", "values": {"magnetic_order": "antiferromagnetic", "kind_of_order_is_decided_in_this_method": true, "net_moment_μB_per_formula_unit": 0.0, "site_moments_μB": {"V": [0.86, -0.86], "Ni": [0.06, -0.06]}, "list_of_orders": [{"order": "the ground state's order (spins opposed in all of the V–V pairs at 4.57 Å and half at 7.13 Å)", "energy_meV_per_magnetic_atom": -10.9}, {"order": "parallel spins", "energy_meV_per_magnetic_atom": 0}, {"order": "spins opposed in half of the V–V pairs at 4.57 Å and half at 7.13 Å (0.5 μB on V)", "energy_meV_per_magnetic_atom": 2.5}, {"order": "spins opposed in none of the V–V pairs at 4.57 Å and all at 7.13 Å (0.4 μB on V)", "energy_meV_per_magnetic_atom": 9.3}]}, "structure": {"cell": {"a": 4.569, "c": 12.72}, "sites": [["Nb", "4e", 0, 0, 0.2452], ["Nb", "8g", 0, 0.5, 0.1199], ["V", "2a", 0, 0, 0], ["Ni", "2b", 0, 0, 0.5]], "relaxed_in": "r²SCAN", "starting_structure": "a calculated one from the Alexandria database"}, "ground_state": {"method": "r²SCAN", "program": "dft", "energy_above_hull_meV_per_atom": 100}, "notes_on_the_results": {"notes": ["By their coarse meshes of k-points, the list's energies can be several meV off.", "Spins are opposed in all of the V–V pairs at 4.57 Å and in none at 6.46 Å. The spins form alternating (110) layers, 3.2 Å apart.", "This is the lowest state found from five collinear starts. The list's distances and energies, per V, are from rougher runs with fewer k-points, on the structure relaxed from parallel spins. With the two compared states relaxed and with the full k-points, this state lies 19.4 meV per V below parallel spins. The list leaves out the state without moments, which lies at +10.4."]}}